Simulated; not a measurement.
{"formula": "CeFeSb2", "space_group": "C2/m", "property": "magnetic moments under pressure", "method": {"name": "r²SCAN, from cells of slightly less and more volume with the shape and atoms relaxed, at 0 K", "program": "dft", "known_error": "In our tests of r²SCAN on three strongly magnetic metals, the net moment's fall with pressure was within 12% of the measured one in two of them, but three times too small in YFe₂, and in 29 crystals whose d ln m/d ln V was 1 or more, another meta-GGA found no magnetic order in half, and typically differed by a factor of two in the rest."}, "notes": ["The values leave out spin–orbit coupling.", "The remaining notes are on the crystal's structure and ground state.", "r²SCAN leaves the 4f electron of trivalent Ce at the Fermi level, which can make an insulator a metal. A partly filled 4f shell has several states in r²SCAN, and a calculation can end in one that is up to 0.1 eV per atom above the lowest. r²SCAN puts the magnetic metals Cr, Fe and Co too low in energy beside many of their compounds, so one that has been made can seem unstable, most of all where that element is among its competing phases.", "r²SCAN can give a metal moments that are too large, or that the real one lacks, and can choose the wrong order."], "caution": "Some of these results are doubtful; see the notes after them.", "structure": {"cell": {"a": 6.036, "b": 6.033, "c": 10.878, "beta": 91.58}, "sites": [["Ce", "4i", 0.2363, 0, 0.2625], ["Fe", "4g", 0, 0.2213, 0], ["Sb", "4h", 0, 0.2494, 0.5], ["Sb", "4i", 0.2681, 0, 0.8467]], "relaxed_in": "r²SCAN", "starting_structure": "a calculated one from the Materials Project"}, "values": {"log_moment_slope_with_log_volume": null, "hydrostatic_bulk_modulus_GPa": null}, "ground_state": {"method": "r²SCAN", "program": "dft", "energy_above_hull_meV_per_atom": 79, "magnetic_order": "ferrimagnetic", "kind_of_order_is_decided_in_this_method": false}, "notes_on_the_results": {"notes": ["Under pressure the cell's shape doesn't follow smoothly, so the numbers that follow may be far off, and don't count as results. With 2% less and more volume (steps of 0.02 in ln V), and the shape and atoms relaxed, in the same magnetic order, the pressure changes by +1.38 and −1.39 GPa, which is a bulk modulus of 69.2 GPa. Each 1% of volume changes a by 0.37%, b by 0.38% and c by 0.25%, and the angles too. The integral of the spin density's size, which is 1.11 μB per atom, changes by −0.88% when squeezed and by +0.81% when stretched, so d ln m/d ln V is 0.42. The net moment changes by −0.004 and +0.028 μB per formula unit.", "A small strain leads to a lower energy, so the structure may be unstable, and these results are for it with its symmetry kept.", "The remaining notes are on the crystal's structure and ground state.", "The crystal's relaxation began in space group P4/nmm with 8 atoms in the primitive cell, and didn't keep that symmetry.", "The magnetic order is undecided, since the lowest states are too close to rank with confidence."]}, "run_times": {"this_property": ["r²SCAN relaxation in a fixed cell, 8 runs (16 atoms, 216 k-points, spin-polarised): from 5.8 min (4 steps) to 14 min (5 steps) on 16 vCPUs, summing to 88 min.", "r²SCAN relaxation in a fixed cell, 3 runs (16 atoms, 216 k-points, spin-polarised): from 18 min to 22 min (both of those: 4 steps) on 32 vCPUs (AMD EPYC), summing to 60 min.", "r²SCAN relaxation in a fixed cell, with its SCF unconverged (16 atoms, 216 k-points, spin-polarised): 7.5 min on 16 vCPUs (AMD EPYC).", "Together these used 57 vCPU-hours."]}}